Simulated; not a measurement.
{"formula": "Pb2ZrTiO6", "space_group": "R3m", "property": "a dopant's or impurity's charge states, levels and formation energy", "of": {"defect": "Au on Ti's site"}, "series": ["Guests on Ti's site in Pb2ZrTiO6 (R3m)", "Au on Ti's site in different crystals"], "results": {"r²SCAN": {"method": {"name": "r²SCAN supercell at one k-point, searched from several starting structures in PBEsol, corrected for its size, and set against HSE06's band edges, with the energies of the states that are stable or nearly so from a larger supercell of 130 atoms", "program": "VASP 6.6.1 for the supercells and the alignment of the band edges, and our DFT code for the host's permittivities, gap in HSE06 and competing phases, with our own scripts for the search, the relaxations and the size correction", "known_error": "As it's run here, against 33 measured levels of 4d and 5d metals on a site (21 in Si or Ge), this method was 0.18 eV off on average, or 14% of the gap (35% at worst), and mostly too high, where guessing mid-gap is 26% off. Any that it didn't find in the gap (5) count as at its edge. That passed our mark. The tests of the method as it's run here weren't blind: the calculation, and our rules for which values count, were refined after results on those cases had been seen, though nothing was fitted to them. Formation energies were checked only for 8 interstitial 3d metals in Si, and were 0.43 eV (16%) from measured ones on average, and mostly too low.", "formation_energies": "They are VASP's, all lowered by 0.04 eV, which is our DFT code's difference from it on single points at a charge of −3, each with its own elements. That is because VASP's PAW files here are lighter."}, "values": {"host_band_gap_in_HSE06_eV": 3.88, "stable_charges": [1, 0, -1, -3], "transition_levels": [{"charges": "+1/0", "above_valence_band_eV": 1.47, "below_conduction_band_eV": 2.41}, {"charges": "0/-1", "above_valence_band_eV": 1.47, "below_conduction_band_eV": 2.41}, {"charges": "-1/-3", "above_valence_band_eV": 1.58, "below_conduction_band_eV": 2.3}], "formation_energy_with_fermi_level_at_valence_band_top_eV": {"+1": 1.71, "0": 3.17, "-1": 4.65, "-2": 6.48, "-3": 7.82}, "formation_energy_with_fermi_level_in_mid_gap_eV": 2.0, "growth_for_these_energies": {"favours_the_defect": "most", "chemical_potentials_from_elements_at_0_K_eV": {"Au": 0.0, "Ti": -8.05}, "in_equilibrium_with": ["the phases into which the crystal would decompose, in its place", "elemental Au", "O₂ gas at 1000 K and 1 bar", "solid PbO from the Materials Project", "solid PbTiO₃ from the Materials Project"]}, "unpaired_electrons": {"+1": 0, "0": 1, "-1": 0, "-3": 0}, "capture_of_a_carrier": {"charge_before": -1, "captures": "electron", "zero_phonon_line_eV": 2.04, "relaxation_energy_eV": 1.43, "mean_phonon_energy_meV": null, "huang_rhys_factor": null, "classical_barrier_to_nonradiative_capture_eV": null, "emission_peak_if_radiative_eV": null, "emission_width_at_300_K_eV": null}}, "bader_charges": {"method": "Bader's partition of r²SCAN's density in our DFT code, on VASP's structures and spins, in units of e. They are usually much smaller than formal charges.", "by_the_cell's_charge": {"+1": {"guest": 1.81, "atom_that_it_replaces": 2.35, "nearest_neighbours": [{"element": "O", "count": 6, "mean_charge": -1.12, "in_the_perfect_crystal": -1.3}]}, "0": {"guest": 1.54, "atom_that_it_replaces": 2.35, "nearest_neighbours": [{"element": "O", "count": 6, "mean_charge": -1.16, "in_the_perfect_crystal": -1.3}]}, "−1": {"guest": 1.27, "atom_that_it_replaces": 2.35, "nearest_neighbours": [{"element": "O", "count": 4, "mean_charge": -1.18, "in_the_perfect_crystal": -1.3}]}, "−3": {"guest": 0.43, "atom_that_it_replaces": 2.35, "nearest_neighbours": [{"element": "O", "count": 2, "mean_charge": -1.19, "in_the_perfect_crystal": -1.29}]}}}, "second_code": {"method": "Our DFT code repeated the stable states in r²SCAN as single points on VASP's structures and spins, with its own PAW files and its own energies of the elements. It then searched each for a lower electronic state, with the spin free and the atoms held. The structures, the band edges, any change in a larger supercell and any hydrogen-like estimate are taken from the first calculation, so those aren't checked.", "levels_above_valence_band": {"(+1/0)": {"VASP_eV": 1.47, "dft_eV": 1.5, "difference_as_percent_of_the_gap": 1.0}, "(0/−1)": {"VASP_eV": 1.47, "dft_eV": 1.46, "difference_as_percent_of_the_gap": -0.5}, "(−1/−3)": {"VASP_eV": 1.58, "dft_eV": 1.56, "difference_as_percent_of_the_gap": -0.6}}, "formation_energy_from_the_elements_in_mid_gap": {"VASP_eV": 10.09, "dft_eV": 10.04, "difference_as_percent": -0.4}, "search_by_charge": {"+1": "It found no state more than 0.05 eV lower.", "0": "It found no state more than 0.05 eV lower.", "−1": "It found no state more than 0.05 eV lower.", "−3": "It found no state more than 0.05 eV lower."}}, "g0w0": {"method": "Our DFT code ran G₀W₀ from r²SCAN, without spin–orbit coupling, on the host's own cell, with a k-mesh of 4×4×4, and on the defect's closed shells, with the supercell's 60 sites and one k-point. A closed shell's quasiparticle gives the level with the atoms held, and our own code corrects that for the cell's size, taking its charge as a point. VASP's energy of the relaxation that follows is added where an electron leaves, and subtracted where one arrives. A level that takes several electrons at once is the mean of its steps. These levels weren't converged in the cell's size or checked against measurements, and a d or f level can depend strongly on the functional from which G₀W₀ starts.", "host's_gap_eV": 4.11, "levels": {"(+1/0)": {"r²SCAN's_level_as_percent_of_HSE06's_gap": 38, "no_value_in_G₀W₀": "A run gave no result."}, "(0/−1)": {"r²SCAN's_level_as_percent_of_HSE06's_gap": 38, "G₀W₀'s_level_above_its_valence_band_eV": 1.36, "as_percent_of_its_gap": 33, "steps": [{"from_charge": -1, "to_charge": 0, "G₀W₀'s_level_with_the_atoms_held_eV": 0.39, "r²SCAN's_relaxation_energy_eV": 0.95, "change_in_a_larger_supercell_eV": 0.01}]}, "(−1/−3)": {"r²SCAN's_level_as_percent_of_HSE06's_gap": 41, "G₀W₀'s_level_above_its_valence_band_eV": 1.58, "as_percent_of_its_gap": 39, "steps": [{"from_charge": -1, "to_charge": -2, "G₀W₀'s_level_with_the_atoms_held_eV": 3.44, "r²SCAN's_relaxation_energy_eV": 1.43, "change_in_a_larger_supercell_eV": -0.06}, {"from_charge": -3, "to_charge": -2, "G₀W₀'s_level_with_the_atoms_held_eV": 0.56, "r²SCAN's_relaxation_energy_eV": 0.68, "change_in_a_larger_supercell_eV": -0.02}]}}}}, "HSE06": {"method": {"name": "HSE06 supercell at one k-point, with the atoms relaxed from where r²SCAN left them after a search in PBEsol, and corrected for its size, with r²SCAN's changes of energy in a larger supercell of 130 atoms", "program": "Our DFT code, after the semilocal runs in VASP 6.6.1, with our own scripts for the search, the relaxations and the size correction", "known_error": "As it's run here, against 33 measured levels of 4d and 5d metals on a site (21 in Si or Ge), this method was 0.12 eV off on average, or 10% of the gap (32% at worst), and mostly too high, where guessing mid-gap is 26% off. Any that it didn't find in the gap (6) count as at its edge. That passed our mark. The tests of the method as it's run here weren't blind: the calculation, and our rules for which values count, were refined after results on those cases had been seen, though nothing was fitted to them."}, "values": {"host_band_gap_eV": 3.92, "stable_charges": [1, -1, -3], "further_charges_may_be_stable": true, "transition_levels": [{"charges": "+1/-1", "above_valence_band_eV": 1.3, "below_conduction_band_eV": 2.62}, {"charges": "-1/-3", "above_valence_band_eV": 1.46, "below_conduction_band_eV": 2.46}]}}, "DD-RSH-CAM": {"method": {"name": "DD-RSH-CAM supercell at one k-point, with the atoms relaxed from where r²SCAN left them after a search in PBEsol, and corrected for its size, with r²SCAN's changes of energy in a larger supercell of 130 atoms", "program": "Our DFT code, after the semilocal runs in VASP 6.6.1, with our own scripts for the search, the relaxations and the size correction", "known_error": "As it's run here, against 31 measured levels of 4d and 5d metals on a site (21 in Si or Ge), this method was 0.17 eV off on average, or 13% of the gap (32% at worst), and mostly too high, where guessing mid-gap is 25% off. Any that it didn't find in the gap (6) count as at its edge. That passed our mark. It gave no value for 2 more. The tests of the method as it's run here weren't blind: the calculation, and our rules for which values count, were refined after results on those cases had been seen, though nothing was fitted to them."}, "values": {"host_band_gap_eV": 4.42, "stable_charges": [1, -1, -3], "further_charges_may_be_stable": true, "transition_levels": [{"charges": "+1/-1", "above_valence_band_eV": 1.35, "below_conduction_band_eV": 3.07}, {"charges": "-1/-3", "above_valence_band_eV": 1.54, "below_conduction_band_eV": 2.87}]}}}, "agreement": "The functionals r²SCAN, HSE06 and DD-RSH-CAM agree that this defect can turn positive (a donor level) or negative (an acceptor level), but not on its charges: in r²SCAN it is stable at a charge of +1, 0, −1 and −3; in HSE06 and DD-RSH-CAM at +1, −1 and −3. A level counts here however deep it is, and needn't dope the crystal. Further charges may be stable in HSE06 and DD-RSH-CAM. Of the levels that can be compared, (−1/−3) differs most: r²SCAN, HSE06 and DD-RSH-CAM put it 41%, 37% and 35% of the way up their gaps, and differ by 6% of the gap. These results aren't independent: the hybrids start from r²SCAN's structures and spins, or from each other's, and try no other charge, and r²SCAN takes HSE06's band edges.", "formation_energy_from_the_elements_in_mid_gap": {"about": "The guest comes from its element at 0 K, and any atom that it replaces returns to its own, so no compound limits their chemical potentials. The Fermi level is in the middle of HSE06's gap, and each method has its own lowest charge there. The elements have r²SCAN's structures and magnetic orders in each method, but for weak moments and moves worth under 0.05 eV, and any change that r²SCAN found in a larger supercell is added in each. Unless it's noted otherwise, the r²SCAN and rev-vdW-DF2 values are VASP's, shifted by our DFT code's difference from it on single points in r²SCAN. The HSE06 value comes from the same code and supercells as its levels, with no dispersion forces. The rev-vdW-DF2 value comes from single points in VASP on r²SCAN's structures and spins, at each charge within 0.5 eV of the lowest in r²SCAN. HSE06's and rev-vdW-DF2's formation energies haven't been checked against measurements. HSE06's value rests on elemental Ti, and a hybrid is poorly suited to a metal with partly filled d bands.", "r²SCAN": {"program": "VASP, shifted towards our DFT code", "charge": -3, "energy_eV": 10.04}, "HSE06": {"program": "our DFT code", "charge": -3, "energy_eV": 10.04, "by_charge_with_fermi_level_at_valence_band_top_eV": {"+1": 10.39, "−1": 13.0, "−3": 15.92}}, "rev-vdW-DF2": {"program": "VASP, shifted towards our DFT code", "charge": -3, "energy_eV": 9.39}, "agreement": {"on_the_sign": "they agree", "spread_eV": 0.65, "spread_as_percent_of_the_mean_size": 7}}, "explaining_quantities": {"about": "These are for the first supercell, and the charges that came out stable, except those whose energy is only an estimate. Each functional relaxes from the last one's structure, and stops once it's predicted to gain under 8 meV more (16 in r²SCAN, after its first step), so distances may be a few hundredths of an Å off its own minimum, or still the last one's. One k-point can split bonds that should be equal, by as much as 6% for a soft centre in a narrow gap, and so a splitting of that size doesn't show a real distortion. A guest's move off its site may be false too. Orbitals are Kohn–Sham ones at the supercell's one k-point, which misses the band edges, and count from that functional's own valence-band top with no correction for the cell's charge, so they aren't transition levels. The nearest atoms needn't all be bonded.", "host_band_edges_on_r²SCAN's_structure_with_the_mean_potentials_aligned": {"r²SCAN": {"valence_band_top_eV": 0.0, "conduction_band_bottom_eV": 2.99}, "HSE06": {"valence_band_top_eV": -0.43, "conduction_band_bottom_eV": 3.45}}, "host_static_permittivity_in_r²SCAN_principal_values": [30.0, 177.4, 177.4], "r²SCAN": {"moments_and_shares": "within VASP's atomic spheres", "nearest_atoms_of_the_replaced_atom_Å": {"O": [1.9, 1.9, 1.9, 2.07, 2.07, 2.07]}, "by_charge": {"+1": {"no_atom_moved_in_this_functional": true, "nearest_atoms_Å": {"O": [1.98, 1.98, 1.98, 1.99, 2.0, 2.0]}, "guest_off_its_site_Å": 0.15, "largest_move_of_a_host_atom_Å": 0.2, "the_cell's_moment_μB": 0, "highest_filled_orbital": {"eV": -0.25, "percent_on_the_guest": 2}, "lowest_empty_orbital": {"eV": 1.65, "percent_on_the_guest": 42}}, "0": {"nearest_atoms_Å": {"O": [2.0, 2.01, 2.01, 2.01, 2.2, 2.22]}, "guest_off_its_site_Å": 0.11, "largest_move_of_a_host_atom_Å": 0.42, "the_cell's_moment_μB": 1, "moment_on_the_guest_μB": 0.4, "highest_filled_orbital": {"eV": 0.52, "percent_on_the_guest": 39}, "lowest_empty_orbital": {"eV": 1.51, "percent_on_the_guest": 44}}, "-1": {"nearest_atoms_Å": {"O": [2.0, 2.01, 2.03, 2.03, 2.44, 2.47]}, "guest_off_its_site_Å": 0.08, "largest_move_of_a_host_atom_Å": 0.73, "the_cell's_moment_μB": 0, "highest_filled_orbital": {"eV": 0.55, "percent_on_the_guest": 42}, "lowest_empty_orbital": {"eV": 2.27, "percent_on_the_guest": 47}}, "-3": {"nearest_atoms_Å": {"O": [2.0, 2.0, 2.58, 2.66], "Pb": [2.93, 3.01]}, "guest_off_its_site_Å": 1.05, "largest_move_of_a_host_atom_Å": 0.68, "the_cell's_moment_μB": 0, "highest_filled_orbital": {"eV": 0.55, "percent_on_the_guest": 39}, "lowest_empty_orbital": {"eV": 3.18, "percent_on_the_guest": 0}}}}, "HSE06": {"moments_and_shares": "Hirshfeld's and Voronoi's, in our DFT code", "nearest_atoms_of_the_replaced_atom_Å": {"O": [1.88, 1.88, 1.89, 2.09, 2.09, 2.09]}, "by_charge": {"+1": {"nearest_atoms_Å": {"O": [1.97, 1.97, 1.97, 1.97, 1.97, 1.97]}, "guest_off_its_site_Å": 0.17, "largest_move_of_a_host_atom_Å": 0.22, "the_cell's_moment_μB": 0, "highest_filled_orbital": {"eV": -0.26, "percent_on_the_guest": 1}, "lowest_empty_orbital": {"eV": 2.68, "percent_on_the_guest": 36}}, "-1": {"nearest_atoms_Å": {"O": [1.99, 1.99, 2.0, 2.01, 2.44, 2.47]}, "guest_off_its_site_Å": 0.12, "largest_move_of_a_host_atom_Å": 0.69, "the_cell's_moment_μB": 0, "highest_filled_orbital": {"eV": 0.2, "percent_on_the_guest": 33}, "lowest_empty_orbital": {"eV": 3.4, "percent_on_the_guest": 42}}, "-3": {"nearest_atoms_Å": {"O": [1.98, 1.99, 2.59, 2.68], "Pb": [2.95, 3.04]}, "guest_off_its_site_Å": 1.05, "largest_move_of_a_host_atom_Å": 0.63, "the_cell's_moment_μB": 0, "highest_filled_orbital": {"eV": 0.51, "percent_on_the_guest": 36}, "lowest_empty_orbital": {"eV": 4.14, "percent_on_the_guest": 0}}}}, "DD-RSH-CAM": {"moments_and_shares": "Hirshfeld's and Voronoi's, in our DFT code", "nearest_atoms_of_the_replaced_atom_Å": {"O": [1.88, 1.88, 1.88, 2.09, 2.09, 2.1]}, "by_charge": {"+1": {"nearest_atoms_Å": {"O": [1.97, 1.97, 1.98, 1.98, 1.98, 1.99]}, "guest_off_its_site_Å": 0.17, "largest_move_of_a_host_atom_Å": 0.2, "the_cell's_moment_μB": 0, "highest_filled_orbital": {"eV": -0.25, "percent_on_the_guest": 1}, "lowest_empty_orbital": {"eV": 3.09, "percent_on_the_guest": 36}}, "-1": {"nearest_atoms_Å": {"O": [1.98, 2.0, 2.0, 2.01, 2.45, 2.45]}, "guest_off_its_site_Å": 0.12, "largest_move_of_a_host_atom_Å": 0.62, "the_cell's_moment_μB": 0, "highest_filled_orbital": {"eV": -0.12, "percent_on_the_guest": 29}, "lowest_empty_orbital": {"eV": 3.89, "percent_on_the_guest": 42}}, "-3": {"nearest_atoms_Å": {"O": [1.98, 1.99, 2.6, 2.7], "Pb": [2.95, 3.07]}, "guest_off_its_site_Å": 1.08, "largest_move_of_a_host_atom_Å": 0.6, "the_cell's_moment_μB": 0, "highest_filled_orbital": {"eV": 0.49, "percent_on_the_guest": 37}, "lowest_empty_orbital": {"eV": 4.82, "percent_on_the_guest": 1}}}}}, "structure": {"host": {"relaxed_in": "r²SCAN", "relaxed_by": "our DFT code", "cell": {"a": 5.734, "c": 14.243}, "sites": [["Pb", "3a", 0, 0, 0], ["Pb", "3a", 0, 0, 0.4975], ["Zr", "3a", 0, 0, 0.7297], ["Ti", "3a", 0, 0, 0.2297], ["O", "9b", 0.1667, 0.8333, 0.2936], ["O", "9b", 0.1768, 0.8232, 0.7988]], "starting_structure": "a calculated one from the Materials Project"}, "defect_in_r²SCAN": {"supercell_vectors_Å": [[5.734, -6.621, -4.748], [-2.867, 8.276, -4.748], [5.734, 6.621, 4.748]], "the_16_nearest_atoms_from_the_guest_by_charge_Å": {"+1": [["O", -1.34, 0.81, -1.22], ["O", 1.37, 0.78, -1.2], ["O", 0.02, -1.56, -1.23], ["O", 0.01, 1.65, 1.11], ["O", 1.43, -0.86, 1.1], ["O", -1.44, -0.83, 1.11], ["Pb", 0.04, 0.04, -3.32], ["Pb", 2.93, -1.7, -0.8], ["Pb", 0.01, 3.42, -0.81], ["Pb", -2.99, -1.72, -0.82], ["Pb", 0.01, -3.27, 1.61], ["Pb", 2.84, 1.65, 1.61], ["Pb", -2.85, 1.64, 1.62], ["Pb", 0.0, -0.02, 3.93], ["Zr", -2.89, 1.67, -2.24], ["Zr", 0.0, -3.34, -2.24]], "0": [["O", 1.35, -0.99, 1.11], ["O", -1.26, 0.94, -1.25], ["O", 0.22, 1.71, 1.04], ["O", -0.2, -1.63, -1.16], ["O", -1.78, -0.65, 1.12], ["O", 1.59, 0.5, -1.46], ["Pb", 0.26, 0.04, -3.38], ["Pb", 2.89, -1.62, -0.9], ["Pb", -2.92, -1.64, -0.82], ["Pb", 0.14, 3.41, -0.89], ["Pb", -2.85, 1.61, 1.53], ["Pb", 0.05, -3.31, 1.51], ["Pb", 2.83, 1.7, 1.53], ["Pb", 0.09, 0.05, 3.84], ["Zr", -2.82, 1.65, -2.28], ["Zr", 0.0, -3.31, -2.28]], "-1": [["O", 1.27, -1.05, 1.13], ["O", 0.2, 1.68, 1.08], ["O", -1.21, 0.96, -1.31], ["O", -0.24, -1.63, -1.18], ["O", -2.1, -0.65, 1.07], ["O", 1.75, 0.34, -1.71], ["Pb", 0.17, 0.04, -3.33], ["Pb", 2.83, -1.67, -0.98], ["Pb", -2.91, -1.62, -0.84], ["Pb", 0.07, 3.39, -0.93], ["Pb", 2.8, 1.7, 1.49], ["Pb", -2.89, 1.56, 1.46], ["Pb", 0.06, -3.32, 1.47], ["Pb", 0.12, 0.02, 3.75], ["Zr", -2.85, 1.64, -2.3], ["Zr", -0.02, -3.32, -2.3]], "-3": [["O", -0.95, -1.76, 0.01], ["O", 0.94, 1.77, -0.01], ["O", 2.42, -0.89, 0.09], ["O", -1.06, 0.29, -2.42], ["Pb", -2.5, 1.43, 0.55], ["Pb", 0.5, -0.21, 2.96], ["O", 1.89, 0.66, -2.41], ["O", 0.76, -1.9, -2.38], ["O", -2.27, -0.18, 2.52], ["Zr", -2.38, -1.94, 1.54], ["Pb", -2.22, -1.78, -1.91], ["O", -1.02, 2.2, 2.49], ["Pb", 3.23, 1.3, 0.47], ["Zr", 0.49, 3.12, 1.54], ["Pb", 0.73, 2.92, -1.97], ["Pb", 0.55, -3.58, 0.52]]}}}, "notes": {"on all the methods": ["Charges from +1 to −3 were calculated, in a supercell of 60 atoms whose images lie 10.0 Å apart. There, at one mean-value k-point, away from Γ, VASP relaxed 95 defect structures with PBEsol, and then, with r²SCAN, the best at each charge that the defect held. A relaxation stops, often at its first step in the second functional, once it is predicted to gain under 4 meV more in the first or 8 meV in the second (16 after its first step), and that gain is counted. One that runs out of steps may have up to 50 meV left. The size correction (after Kumagai and Oba) uses a static permittivity of 30 to 177 by axis. Of the structures in PBEsol, 60 began from random distortions, at charges of +1, 0, −1, −2 and −3. Where PBEsol left other forms near the best there, the lowest few were relaxed in r²SCAN too. Last, five in PBEsol began from the best structure of a nearby charge. That stage, with its finds carried to nearby charges, lowered the first supercell's own state by 0.08 eV at −1. Since the first supercell's size can decide between close structures, four more of them, at charges of +1, 0 and −1, were relaxed in r²SCAN in a larger one too. No clearly lower state came of that.", "Only the nearest neighbours are listed, so longer bonds may be left out.", "Every value leaves out spin–orbit coupling, which in r²SCAN narrows the host's gap by 0.03 eV (1%). It is strong in the 5d shell of Au, so any level or spin that involves that shell is less sure.", "The host was relaxed with its symmetry kept. On a coarser k-mesh that both codes took, VASP's gap with the supercell's PAW files differs from our DFT code's in HSE06 by −0.056 eV (−1.4%), and in DD-RSH-CAM by +0.013 eV (+0.3%). The conduction-band bottom is set by our DFT code's gap, so depths below it from VASP's cells would change by as much against VASP's own.", "DD-RSH-CAM's share of exact exchange comes from the electronic permittivity in r²SCAN, and wasn't made self-consistent. Fitted to the screening in the random-phase approximation on r²SCAN's bands, its inverse range is 1.40 Å⁻¹.", "The search can still miss a lower structure. In 91 settled defects of a random sample, twelve further random starting structures at each charge that they held lowered the least energy at some Fermi level by over 0.1 eV in 11, in r²SCAN's first supercell. The median of those falls was 0.4 eV (17% of the gap), and the largest 1.9 eV. Counting unstable charges too, 27 of 424 states fell by over 0.1 eV. This record's values include no such further random structures.", "At a charge of −1, the stage with random starts replaced the search's earlier state, for a gain of under 0.5 eV. That earlier state may not have gone on to any larger supercell or hybrid, where it could be the lower. ", "To scale any error here, 0.1 eV is 2.6% of this crystal's gap in HSE06. The tests and other runs of ours that the methods' notes cite mostly used earlier builds of the programs."], "on r²SCAN": ["Aligned by the mean electrostatic potential, HSE06's valence-band top lies 0.43 eV below r²SCAN's, and its conduction-band bottom 0.46 eV above r²SCAN's, whose gap is 2.99 eV with the supercell's settings. Unless it is said below, a deep level stays put while those edges move, so its depth changes by that edge's shift.", "With r²SCAN, VASP also relaxed the states that are stable or nearly so in a larger supercell, of 130 atoms whose images lie 12.8 Å apart, and corrected them likewise. That changed their energies by 0.00 eV at +1, −0.03 eV at 0, −0.01 eV at −1, −0.07 eV at −2 and −0.10 eV at −3. The results include those changes, while the structures and the relaxation that follows a capture are the first cell's. Any other charge takes the change of the nearest one that was repeated. Counting from the valence-band top, the first cell alone gave (+1/−1) at 1.47 eV; (−1/−3) at 1.63 eV.", "The level (−1/−3) takes more than one electron at once (negative U), and there the charge −2 lies 0.25 eV higher.", "At a charge of −1, it has 4 O at 2.00 to 2.03 Å, where Ti had 6 O at 1.89 to 2.09 Å (of which 2 O are now 2.44 to 2.47 Å away), and 2 O atoms have moved 0.7 Å away from the defect's site. At a charge of 0, with one unpaired electron and 80% of the atoms' spin on one Au and two O, it has 6 O at 2.00 to 2.22 Å, where Ti had 6 O at 1.89 to 2.09 Å. At a charge of +1, it has 6 O at 1.99 Å, where Ti had 6 O at 1.89 to 2.09 Å. At a charge of −3, it has 2 O at 2.00 Å, where Ti had 6 O at 1.89 to 2.09 Å (of which 4 O are now 2.58 to 3.14 Å away), and lies 1.1 Å off the site.", "These energies put the crystal 31 meV per atom above its competing phases of other formulas, so it is taken as level with them, which narrows the chemical potentials' range or fixes them.", "At a charge of −1 the defect can capture an electron from the conduction-band bottom, which frees 2.04 eV. The atoms then move, by 18.8 amu^½ Å in mass-weighted distance, and give 1.43 eV to phonons, so the emission peaks at 0.62 eV. Of that relaxation, 0.22 eV is the correction for the cell's size, mostly for the ions' polarisation beyond it. The motion and its forces are only those within the cell. Any error in HSE06's gap passes into these energies. So this capture's relaxation probably includes a step from one well to another, which one pair of parabolas doesn't describe, and no phonon energy, Huang–Rhys factor, barrier or width is given. This capture is at the level (−1/−2), 1.84 eV above the valence-band top and 2.04 eV below the conduction-band bottom. That isn't among the levels above, since the state at a charge of −2 misses being stable by 0.25 eV where it comes nearest. In that state, with one unpaired electron and 44% of the atoms' spin on one Au, it has 4 O at 2.00 to 2.38 Å, where Ti had 6 O at 1.89 to 2.09 Å (of which 2 O are now 2.97 Å away), and lies 0.9 Å off the site. With the atoms held, the captured electron's level lies near its band as the supercell's own run has that, which needn't be at the edge from which these energies count. So it may be mixed with that band's states, which would weaken the forces, and the phonons' energy, the Huang–Rhys factor and any emission's width aren't settled. This isn't the light of a transition within Au's own d or f shells, which wasn't calculated. By these energies so much of what the capture frees goes to phonons that it would hardly give light, so its peak is only for information. The electron is taken from its band's edge, though by this method it first traps itself in this crystal, by 0.39 eV, which would lower the zero-phonon line by as much. In our tests of an earlier version of this method in GaN, emission peaks were 0.15 to 0.9 eV too low, or 4 to 26% of its gap.", "Where Au has a partly filled d or f shell, its levels are less sure, since r²SCAN misplaces such a shell.", "O₂ is taken as no richer than at 1000 K and 1 bar, and all else is at 0 K. With the Fermi level less than 1.27 eV below the conduction-band bottom its energy is below zero, so it would form until it had pushed the Fermi level back.", "The charge 0 is stable by only 0.01 eV, which is within this method's error, so it may not be stable at all. In such a compound of Pb and Ti, HSE06's gap may be too wide as well as too narrow, and the levels' depths err with it. The edges' error also passes into the formation energies of charged states, and of those with a shallow or localised carrier.", "The chemical potentials rest on energies at 0 K in r²SCAN, by our DFT code, of the elements, the host and any competing phases, each relaxed within its symmetry and searched for lower magnetic states in small cells. Those phases were picked from lists of known and predicted crystals by earlier calculations and learned potentials' estimates, so one may have been missed. Unmeasured cells that seem to be only the host with a little of the guest weren't counted."], "on HSE06": ["Our DFT code then relaxed the perfect cell and six of the defect's structures in HSE06, on the same lattice. The perfect cell's atoms moved by up to 0.04 Å, which gained 0.07 eV, and the defect's structures were given the same moves beforehand. The valence-band top and the gap of 3.92 eV are HSE06's by our DFT code for the crystal's own cell, whose atoms were relaxed likewise, but on a k-mesh and with its symmetry kept. That widened the gap by 0.04 eV.", "At each structure's end our DFT code searched for a lower electronic state, with the net spin free. The atoms were held in that search, so it can miss a state that is lower only once they have moved. For the states that count it found none more than 0.03 eV lower.", "With r²SCAN, VASP also relaxed the states that are stable or nearly so in a larger supercell, of 130 atoms whose images lie 12.8 Å apart, and corrected them likewise. That changed their energies by 0.00 eV at +1, −0.03 eV at 0, −0.01 eV at −1, −0.07 eV at −2 and −0.10 eV at −3. HSE06 wasn't run in that cell, and its energies at those charges are given the same changes. Any other charge takes the change of the nearest one that was repeated.", "As the Fermi level rises through the gap, the defect's charge goes from +1 to −1, then −3. (+1/−1) lies 1.30 eV above the valence-band top and 2.62 eV below the conduction-band bottom. It takes more than one electron at once, but there the charge 0 lies 0.06 eV higher, so near that a negative U isn't shown. (−1/−3) lies 1.46 eV above the valence-band top and 2.46 eV below the conduction-band bottom. It takes more than one electron at once (negative U), and there the charge −2 lies 0.25 eV higher.", "Counting from the valence-band top, the study from r²SCAN's energies, in HSE06's gap of 3.88 eV on r²SCAN's structure, has (+1/0) at 1.46 eV; (0/−1) at 1.47 eV; (−1/−3) at 1.58 eV.", "At a charge of −1, it has 4 O at 1.99 to 2.01 Å, where Ti had 6 O at 1.87 to 2.11 Å (of which 2 O are now 2.46 Å away). At a charge of +1, it has 6 O at 1.97 Å, where Ti had 6 O at 1.87 to 2.11 Å. At a charge of −3, it has 2 O at 1.98 Å, where Ti had 6 O at 1.87 to 2.11 Å (of which 4 O are now 2.59 to 3.19 Å away), and lies 1.0 Å off the site.", "The defect's own relaxation in HSE06 gained 0.04 eV at +1, 0.12 eV at 0, 0.12 eV at −1, 0.13 eV at −2 and 0.11 eV at −3.", "The following capture's numbers are only for information, and aren't settled, since one of its two states isn't counted as stable. At a charge of −1 the defect can capture an electron from the conduction-band bottom, which frees 2.21 eV. The atoms then move, by 20.0 amu^½ Å in mass-weighted distance, and give 1.79 eV to phonons, so the emission peaks at 0.41 eV. Of that relaxation, 0.27 eV is the correction for the cell's size, mostly for the ions' polarisation beyond it. The motion and its forces are only those within the cell. Any error in HSE06's gap passes into these energies. So this capture's relaxation probably includes a step from one well to another, which one pair of parabolas doesn't describe, and no phonon energy, Huang–Rhys factor, barrier or width is given. This capture is at the level (−1/−2), 1.71 eV above the valence-band top and 2.21 eV below the conduction-band bottom. That isn't among the levels above, since the state at a charge of −2 misses being stable by 0.25 eV where it comes nearest. In that state, with one unpaired electron and 48% of the atoms' spin on one Au, it has 4 O at 1.98 to 2.35 Å, where Ti had 6 O at 1.87 to 2.11 Å (of which 2 O are now 2.98 Å away), and lies 0.8 Å off the site.", "Where Au has a partly filled d or f shell, its levels are less sure, since its starting structures and spins come from semilocal functionals, and a hybrid too can misplace such a shell.", "In such a compound of Pb and Ti, HSE06's gap may be too wide as well as too narrow, and the levels' depths err with it."], "on DD-RSH-CAM": ["Our DFT code then relaxed the perfect cell and six of the defect's structures in DD-RSH-CAM, on the same lattice. The perfect cell's atoms moved by up to 0.06 Å, which gained 0.17 eV, and the defect's structures were given the same moves beforehand. The valence-band top and the gap of 4.42 eV are DD-RSH-CAM's by our DFT code for the crystal's own cell, whose atoms were relaxed likewise, but on a k-mesh and with its symmetry kept. That widened the gap by 0.05 eV. DD-RSH-CAM's share of exact exchange falls from 100% at short range to 16% at long range, which is the inverse of the crystal's electronic permittivity, and is half way between at 0.3 Å. Where a band edge is made of d levels whose shell isn't full, DD-RSH-CAM's gap can be far too wide: by 1 to 3 eV in the monoxides from MnO to NiO (Liu et al., 2020, J. Phys.: Condens. Matter 32, 015502). In our tests it is 0.7 eV too wide in TiO₂, whose shell is empty, and in LiCoO₂, whose cobalt has no moment, it is 6.5 eV where HSE06 gives 4.2.", "At each structure's end our DFT code searched for a lower electronic state, with the net spin free. The atoms were held in that search, so it can miss a state that is lower only once they have moved. For the states that count it found none more than 0.03 eV lower.", "With r²SCAN, VASP also relaxed the states that are stable or nearly so in a larger supercell, of 130 atoms whose images lie 12.8 Å apart, and corrected them likewise. That changed their energies by 0.00 eV at +1, −0.03 eV at 0, −0.01 eV at −1, −0.07 eV at −2 and −0.10 eV at −3. DD-RSH-CAM wasn't run in that cell, and its energies at those charges are given the same changes. Any other charge takes the change of the nearest one that was repeated.", "As the Fermi level rises through the gap, the defect's charge goes from +1 to −1, then −3. (+1/−1) lies 1.35 eV above the valence-band top and 3.07 eV below the conduction-band bottom. It takes more than one electron at once, but there the charge 0 lies 0.03 eV higher, so near that a negative U isn't shown. (−1/−3) lies 1.54 eV above the valence-band top and 2.87 eV below the conduction-band bottom. It takes more than one electron at once (negative U), and there the charge −2 lies 0.12 eV higher.", "Counting from the valence-band top, the study from r²SCAN's energies, in HSE06's gap of 3.9 eV, has (+1/0) at 1.46 eV; (0/−1) at 1.47 eV; (−1/−3) at 1.58 eV. That puts (+1/0) 2.41 eV, (0/−1) 2.41 eV and (−1/−3) 2.30 eV below HSE06's conduction-band bottom.", "At a charge of −1, it has 4 O at 1.98 to 2.01 Å, where Ti had 6 O at 1.86 to 2.11 Å (of which 2 O are now 2.45 Å away). At a charge of +1, it has 6 O at 1.98 Å, where Ti had 6 O at 1.86 to 2.11 Å. At a charge of −3, it has 2 O at 1.98 Å, where Ti had 6 O at 1.86 to 2.11 Å (of which 4 O are now 2.60 to 3.22 Å away), and lies 1.1 Å off the site.", "The defect's own relaxation in DD-RSH-CAM gained 0.04 eV at +1, 0.24 eV at 0, 0.31 eV at −1, 0.30 eV at −2 and 0.32 eV at −3.", "The following capture's numbers are only for information, and aren't settled, since one of its two states isn't counted as stable. At a charge of −1 the defect can capture an electron from the conduction-band bottom, which frees 2.75 eV. The atoms then move, by 17.9 amu^½ Å in mass-weighted distance, and give 1.92 eV to phonons, so the emission peaks at 0.83 eV. Of that relaxation, 0.28 eV is the correction for the cell's size, mostly for the ions' polarisation beyond it. The motion and its forces are only those within the cell. Any error in DD-RSH-CAM's gap passes into these energies. So this capture's relaxation probably includes a step from one well to another, which one pair of parabolas doesn't describe, and no phonon energy, Huang–Rhys factor, barrier or width is given. This capture is at the level (−1/−2), 1.67 eV above the valence-band top and 2.75 eV below the conduction-band bottom. That isn't among the levels above, since the state at a charge of −2 misses being stable by 0.12 eV where it comes nearest. In that state, with one unpaired electron and 49% of the atoms' spin on one Au, it has 4 O at 1.98 to 2.38 Å, where Ti had 6 O at 1.86 to 2.11 Å (of which 2 O are now 3.02 Å away), and lies 0.9 Å off the site.", "Where Au has a partly filled d or f shell, its levels are less sure, since its starting structures and spins come from semilocal functionals, and a hybrid too can misplace such a shell."]}, "run_times": ["HSE06 single point, with a search for lower states, in our DFT code, 2 runs (60 atoms): 232 to 297 s each on 8 vCPUs (AMD EPYC).", "HSE06 relaxation, with a search for lower states, in our DFT code, 9 runs (60 atoms): 218 to 2,453 s each on 8 vCPUs (AMD EPYC, Intel Xeon).", "HSE06 band edges of the host in our DFT code (10 atoms): 26 s on 16 vCPUs (AMD EPYC).", "HSE06 relaxation of the host's own cell in our DFT code (10 atoms): 149 s on 8 vCPUs (Intel Xeon).", "HSE06 band edges of the host in our DFT code (10 atoms): 80 s on 8 vCPUs (Intel Xeon).", "DD-RSH-CAM single point, with a search for lower states, in our DFT code, 2 runs (60 atoms): 441 to 562 s each on 8 vCPUs (AMD EPYC).", "DD-RSH-CAM relaxation, with a search for lower states, in our DFT code, 9 runs (60 atoms): 348 to 3,847 s each on 8 vCPUs (AMD EPYC, Intel Xeon).", "DD-RSH-CAM band edges of the host in our DFT code (10 atoms): 46 s on 16 vCPUs (AMD EPYC).", "DD-RSH-CAM relaxation of the host's own cell in our DFT code (10 atoms): 126 s on 8 vCPUs (AMD EPYC).", "DD-RSH-CAM band edges of the host in our DFT code (10 atoms): 94 s on 8 vCPUs (AMD EPYC).", "HSE06 single point of a reference in our DFT code, 2 runs (1 to 2 atoms): 15 to 37 s each on 8 vCPUs (AMD EPYC).", "r²SCAN single point, with a search for lower states, in our DFT code, 5 runs (60 atoms): 42 to 151 s each on 8 vCPUs (AMD EPYC, Intel Xeon).", "r²SCAN single point of a reference in our DFT code, 2 runs (1 to 2 atoms): 6 to 7 s each on 8 vCPUs (AMD EPYC, Intel Xeon).", "G₀W₀ of the host in our DFT code (10 atoms): 34 s on 16 vCPUs (Intel Xeon).", "G₀W₀ of a doped supercell in our DFT code, 3 runs (60 atoms): 47 to 127 s each on 16 vCPUs (AMD EPYC, Intel Xeon)."]}